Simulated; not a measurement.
{"property": "core-level binding energies and their shifts (XPS)", "surface": "bare W(110)", "species": "Pt(MeCp)Me3 (trimethyl(methylcyclopentadienyl)platinum), adsorbed whole. Its Pt is bonded to 4 W of the surface; 5 of its C are each bonded to 1 W of the surface; 1 of its C is bonded to 3 W of the surface; 2 of its H are each bonded to 1 W of the surface. Within the adsorbate 4 Pt–C bonds opened.", "structure_from": "r²SCAN+rVV10 in our DFT code relaxed it, after a search with a learned potential. It's the lowest structure found in which the adsorbate stays whole, but the search also met a lower product of a reaction. In that functional it lies at -4.65 eV from the clean slab and the free adsorbate.", "series": ["Core levels after adsorption of Pt(MeCp)Me3 on the close-packed faces of bare metals, changing the metal", "Core levels after adsorption of Pt(MeCp)Me3 on the metals, nitrides and oxides that meet in selective deposition, changing the surface"], "slab": "The slab was cut from the bulk crystal, with 4 atomic layers. The lowest 2 are held at the bulk's places. Here its cell has 64 W, Pt, 9 C and 16 H in all, on 1.13 nm², which makes 0.88 of the added species per nm².", "definition": "A binding energy is the energy that takes one electron out of that atom's core shell, with the other electrons relaxed and the nuclei held, as in the main line of an X-ray photoelectron spectrum (XPS). It counts from the Fermi level. For a shift from a gas, the clean face's work function is added. A shift is this line less the other, so that a positive one is a higher binding energy. Its initial-state part is the change in the depth of the shell's Kohn–Sham level without a hole, and its final-state part is the rest, which is negative where the hole is better screened. Satellites, multiplets and vibrations are left out.", "method": "Plane-wave PAW DFT in VASP 6.6.1, in r²SCAN, RPBE and PBEsol, all on that one structure, with a cutoff of 450 eV, real-space projectors, Gaussian smearing of 0.15 eV, a Γ-centred 3×3 mesh, and the Coulomb kernel cut off across the vacuum. The PAW files are W_sv_GW, Pt, C and H. Each energy is the difference of two self-consistent total energies, with and without the hole (ΔSCF). The hole is spherical and has no spin, and the rest of the core is frozen. The runs have no spin. The electron goes to the Fermi level. Our own classical correction, for a charge and its mirror image with the calculated dipole, takes out the repulsion of the hole's periodic images. Charges are Bader's, from critic2, and count the hole's own. They're only a rough guide to a shift, since a hole makes its atom's basin swell, and the border between two atoms of one element moves easily. So a species' gain of Bader electrons overstates what the hole draws from the slab, most of all where its atom is bonded to the surface. A bond here is a distance within about 0.4 Å of the sum of two covalent radii.", "scale": "The calculation gives only differences, so each functional is made to match one measured line of each element, which no shift depends on: Pt 4f7/2 at 71.07 eV from the Fermi level in platinum (as given by NIST Technical Note 1289); C 1s at 290.84 eV in CH4 gas (as given by Wang and Chong, 2025); W 4f7/2 at 31.4 eV from the Fermi level in tungsten (as given by the X-Ray Data Booklet).", "known_errors": "Our lab check was on faces of metals, clean and with atoms or small molecules. r²SCAN missed 19 measured shifts of the substrate's own top atoms by 0.07 eV on average, or 20% of their mean size (RPBE by 0.06 eV and PBEsol by 0.06 eV), and by 0.1 at most, and had the right sign in 15 of the 15 of 0.2 eV or more. It missed 34 binding energies by 0.20 eV on average, or 0.05% (RPBE by 0.26 eV and PBEsol by 0.27 eV), and by 0.7 at most. In a change of those from one species or surface to another it missed by 0.29 eV, or 23% of the changes' mean size. That met our own marks. It had no case like this one, with such a species on this sort of substrate, so these values' errors may be larger. A transition metal's own line in a compound is less sure: r²SCAN missed 6 measured shifts of Ti, Cr, Fe and Co between gases by 0.45 eV on average, or 18% (HSE06 by 0.30 eV). The scale of Pt is set in a metallic crystal, and carries over to other materials less well. On such scales r²SCAN's binding energies of gases were off from measurements by -0.1 to +0.1 eV for Sn, -1.2 to -0.3 eV for Ti, -1.1 to -0.3 eV for Cr, +0.3 to +0.4 eV for Fe and +0.2 to +0.9 eV for Co (at most 0.3%), and no other element was tested. A distance between such a line and another element's has that error too, and shifts between like compounds should be surer. On the molecules by which we chose the PAW files, r²SCAN's shifts differed on average from those of all-electron PySCF, whose whole core relaxes, by 0.03 eV for Pt (2%; 3 molecules; 0.05 eV in the final-state part alone), 0.05 eV for C (1%; 10 molecules; 0.03 eV in the final-state part alone) and 0.07 eV for W (1%; 4 molecules; 0.03 eV in the final-state part alone). In tests on Al, Cu or Ru, a line moved by 0.02 eV on average and 0.07 at most with the holes twice as far apart, at the same coverage (6 holes, in PBEsol); by 0.01 eV on average and 0.02 at most with a finer k-mesh (6 holes, in PBEsol); by 0.04 eV on average and 0.14 at most with a cutoff of 600 eV and exact projectors (6 holes, in r²SCAN). At the top of a tall species the holes' distance moved one by 0.11 eV. No thicker slab of a metal was tested. No shift of a surface species from a free molecule was checked against measurements, and such a one also has the error of the face's vacuum level. The lines are for this coverage, and include the field of the species in the other cells. In three PBEsol tests outside metals, a quarter of the coverage moved a line by 0.14 to 0.37 eV, or 14 to 27% of the species' change to the vacuum level. A line also depends on its structure: bonds 0.02 Å shorter moved one molecule's Hf 4f by 0.22 eV.", "doubts_on_the_structure": ["It counts as whole, but has 4 Pt–C bonds stretched by over 18%, and so has gone part of the way to a reaction."], "not_calculated": "The lines of 1 further sort of atom in or beside the species.", "substrate": {"about": "Its own lines are of a hole in a supercell of 64 atoms of the bulk crystal, at the slab's calculated lattice. The scales' crystals have lattices of their own, so even a pure metal's line can differ a little from the one that sets its scale.", "binding_energy_eV": {"W 4f7/2": {"r²SCAN": 31.39, "RPBE": 31.39, "PBEsol": 31.39}}, "clean_face's_work_function_eV": {"r²SCAN": 4.92, "RPBE": 4.68, "PBEsol": 4.92}, "work_function_with_the_species_in_r²SCAN_eV": 4.14}, "lines": [{"line": "Pt 4f7/2", "atom": "Pt1", "which_is": "Pt in Pt(MeCp)Me3, bonded to 4 C, and to 4 W of the surface", "atoms_like_it_with_itself": 1, "bond_lengths_ang": {"C": [2.1, 2.13, 2.13, 2.21], "surface W": [2.6, 2.64, 3.05, 3.1]}, "height_over_the_clean_face's_outermost_heavy_atom_ang": 2.2, "binding_energy_eV": {"r²SCAN": 73.08, "RPBE": 72.9, "PBEsol": 72.79}, "shifts": [{"from": "free Pt(MeCp)Me3's Pt bonded to 8 C", "eV": {"r²SCAN": -1.0, "RPBE": -1.14, "PBEsol": -0.99}, "initial-state_part_in_r²SCAN_eV": 1.67, "final-state_part_in_r²SCAN_eV": -2.67}], "in_r²SCAN": {"bader_charge_without_and_with_the_hole_e": [-0.12, -0.18], "species'_gain_of_bader_electrons_with_the_hole": 0.91, "correction_for_the_hole's_images_already_included_eV": -0.01}}, {"line": "C 1s", "atom": "C2", "which_is": "C in Pt(MeCp)Me3, bonded to H and 2 C, and to 3 W of the surface", "atoms_like_it_with_itself": 1, "bond_lengths_ang": {"H": [1.11], "C": [1.49, 1.55], "surface W": [2.36, 2.42, 2.53]}, "height_over_the_clean_face's_outermost_heavy_atom_ang": 1.8, "binding_energy_eV": {"r²SCAN": 284.51, "RPBE": 284.58, "PBEsol": 284.7}, "shifts": [{"from": "free Pt(MeCp)Me3's C bonded to H, 2 C and Pt (the one at 290.27 eV in r²SCAN, 1.41, 1.43 and 2.33 Å from its heavy neighbours)", "eV": {"r²SCAN": -0.84, "RPBE": -0.93, "PBEsol": -0.76}, "initial-state_part_in_r²SCAN_eV": 1.69, "final-state_part_in_r²SCAN_eV": -2.53}], "in_r²SCAN": {"bader_charge_without_and_with_the_hole_e": [-0.45, -1.19], "species'_gain_of_bader_electrons_with_the_hole": 0.82, "correction_for_the_hole's_images_already_included_eV": 0.0}}, {"line": "C 1s", "atom": "C3", "which_is": "C in Pt(MeCp)Me3, bonded to H and 2 C, and to W of the surface", "atoms_like_it_with_itself": 2, "bond_lengths_ang": {"H": [1.09], "C": [1.46, 1.51], "surface W": [2.25]}, "height_over_the_clean_face's_outermost_heavy_atom_ang": 2.2, "binding_energy_eV": {"r²SCAN": 283.64, "RPBE": 283.69, "PBEsol": 283.81}, "shifts": [{"from": "free Pt(MeCp)Me3's C bonded to H, 2 C and Pt (the mean of 2 such atoms, at 289.99 eV in r²SCAN)", "eV": {"r²SCAN": -1.44, "RPBE": -1.55, "PBEsol": -1.39}, "initial-state_part_in_r²SCAN_eV": 0.98, "final-state_part_in_r²SCAN_eV": -2.42}], "in_r²SCAN": {"bader_charge_without_and_with_the_hole_e": [-0.28, -1.18], "species'_gain_of_bader_electrons_with_the_hole": 0.87, "range_of_the_like_atoms'_initial-state_shifts_from_this_one_eV": [0.0, 0.14], "correction_for_the_hole's_images_already_included_eV": 0.0}}, {"line": "C 1s", "atom": "C4", "which_is": "C in Pt(MeCp)Me3, bonded to 3 C, and to W of the surface", "atoms_like_it_with_itself": 1, "bond_lengths_ang": {"C": [1.45, 1.46, 1.5], "surface W": [2.63]}, "height_over_the_clean_face's_outermost_heavy_atom_ang": 2.2, "binding_energy_eV": {"r²SCAN": 284.6, "RPBE": 284.61, "PBEsol": 284.76}, "shifts": [{"from": "free Pt(MeCp)Me3's C bonded to 3 C and Pt", "eV": {"r²SCAN": -1.01, "RPBE": -1.16, "PBEsol": -1.0}, "initial-state_part_in_r²SCAN_eV": 1.53, "final-state_part_in_r²SCAN_eV": -2.54}], "in_r²SCAN": {"bader_charge_without_and_with_the_hole_e": [-0.21, -1.18], "species'_gain_of_bader_electrons_with_the_hole": 0.88, "correction_for_the_hole's_images_already_included_eV": 0.0}}, {"line": "C 1s", "atom": "C5", "which_is": "C in Pt(MeCp)Me3, bonded to H, 2 C and Pt, and to W of the surface", "atoms_like_it_with_itself": 1, "bond_lengths_ang": {"H": [1.09], "C": [1.51, 1.55], "Pt": [2.21], "surface W": [2.34]}, "height_over_the_clean_face's_outermost_heavy_atom_ang": 2.4, "binding_energy_eV": {"r²SCAN": 284.11, "RPBE": 284.19, "PBEsol": 284.32}, "shifts": [{"from": "free Pt(MeCp)Me3's C bonded to H, 2 C and Pt (the one at 290.20 eV in r²SCAN, 1.41, 1.43 and 2.33 Å from its heavy neighbours)", "eV": {"r²SCAN": -1.17, "RPBE": -1.25, "PBEsol": -1.08}, "initial-state_part_in_r²SCAN_eV": 1.17, "final-state_part_in_r²SCAN_eV": -2.34}], "in_r²SCAN": {"bader_charge_without_and_with_the_hole_e": [-0.27, -1.06], "species'_gain_of_bader_electrons_with_the_hole": 0.83, "correction_for_the_hole's_images_already_included_eV": -0.01}}, {"line": "C 1s", "atom": "C6", "which_is": "C in Pt(MeCp)Me3, bonded to 3 H and Pt, and to W of the surface", "atoms_like_it_with_itself": 1, "bond_lengths_ang": {"H": [1.09, 1.09, 1.16], "Pt": [2.1], "surface W": [2.45]}, "height_over_the_clean_face's_outermost_heavy_atom_ang": 2.6, "binding_energy_eV": {"r²SCAN": 283.58, "RPBE": 283.66, "PBEsol": 283.71}, "shifts": [{"from": "free Pt(MeCp)Me3's C bonded to 3 H and Pt", "eV": {"r²SCAN": -0.82, "RPBE": -0.95, "PBEsol": -0.79}, "initial-state_part_in_r²SCAN_eV": 1.65, "final-state_part_in_r²SCAN_eV": -2.47}], "in_r²SCAN": {"bader_charge_without_and_with_the_hole_e": [-0.3, -1.1], "species'_gain_of_bader_electrons_with_the_hole": 0.68, "correction_for_the_hole's_images_already_included_eV": -0.01}}, {"line": "C 1s", "atom": "C7", "which_is": "C in Pt(MeCp)Me3, bonded to 3 H and Pt", "atoms_like_it_with_itself": 2, "bond_lengths_ang": {"H": [1.09, 1.09, 1.09], "Pt": [2.13]}, "height_over_the_clean_face's_outermost_heavy_atom_ang": 3.8, "binding_energy_eV": {"r²SCAN": 283.04, "RPBE": 283.16, "PBEsol": 283.22}, "shifts": [{"from": "free Pt(MeCp)Me3's C bonded to 3 H and Pt", "eV": {"r²SCAN": -1.3, "RPBE": -1.4, "PBEsol": -1.23}, "initial-state_part_in_r²SCAN_eV": 0.94, "final-state_part_in_r²SCAN_eV": -2.24}], "in_r²SCAN": {"bader_charge_without_and_with_the_hole_e": [-0.11, -1.07], "species'_gain_of_bader_electrons_with_the_hole": 0.85, "range_of_the_like_atoms'_initial-state_shifts_from_this_one_eV": [0.0, 0.1], "correction_for_the_hole's_images_already_included_eV": -0.06}}, {"line": "C 1s", "atom": "C8", "which_is": "C in Pt(MeCp)Me3, bonded to 3 H and C", "atoms_like_it_with_itself": 1, "bond_lengths_ang": {"H": [1.09, 1.1, 1.11], "C": [1.5]}, "height_over_the_clean_face's_outermost_heavy_atom_ang": 2.9, "binding_energy_eV": {"r²SCAN": 284.85, "RPBE": 284.83, "PBEsol": 284.8}, "shifts": [{"from": "free Pt(MeCp)Me3's C bonded to 3 H and C", "eV": {"r²SCAN": -1.04, "RPBE": -1.22, "PBEsol": -1.09}, "initial-state_part_in_r²SCAN_eV": 1.36, "final-state_part_in_r²SCAN_eV": -2.4}], "in_r²SCAN": {"bader_charge_without_and_with_the_hole_e": [0.03, -1.14], "species'_gain_of_bader_electrons_with_the_hole": 0.64, "correction_for_the_hole's_images_already_included_eV": -0.03}}, {"line": "W 4f7/2", "atom": "W9", "which_is": "surface W bonded to 10 W, and to 2 C and Pt of the species", "atoms_like_it_with_itself": 1, "bond_lengths_ang": {"W": "2.75 to 3.28", "species C": [2.34, 2.53], "species Pt": [2.6]}, "height_over_the_clean_face's_outermost_heavy_atom_ang": 0.1, "binding_energy_eV": {"r²SCAN": 31.64, "RPBE": 31.62, "PBEsol": 31.62}, "shifts": [{"from": "the substrate's own line", "eV": {"r²SCAN": 0.25, "RPBE": 0.23, "PBEsol": 0.23}, "initial-state_part_in_r²SCAN_eV": 0.37, "final-state_part_in_r²SCAN_eV": -0.12}], "in_r²SCAN": {"bader_charge_without_and_with_the_hole_e": [0.43, -0.15], "correction_for_the_hole's_images_already_included_eV": 0.0}}, {"line": "W 4f7/2", "atom": "W10", "which_is": "surface W bonded to H and 10 W, and to C and Pt of the species", "atoms_like_it_with_itself": 1, "bond_lengths_ang": {"H": [1.99], "W": "2.73 to 3.28", "species C": [2.45], "species Pt": [2.64]}, "height_over_the_clean_face's_outermost_heavy_atom_ang": 0.1, "binding_energy_eV": {"r²SCAN": 31.43, "RPBE": 31.41, "PBEsol": 31.42}, "shifts": [{"from": "the substrate's own line", "eV": {"r²SCAN": 0.04, "RPBE": 0.02, "PBEsol": 0.02}, "initial-state_part_in_r²SCAN_eV": 0.16, "final-state_part_in_r²SCAN_eV": -0.12}], "in_r²SCAN": {"bader_charge_without_and_with_the_hole_e": [0.3, -0.3], "correction_for_the_hole's_images_already_included_eV": 0.0}}, {"line": "W 4f7/2", "atom": "W11", "which_is": "surface W bonded to 10 W, and to 2 C of the species", "atoms_like_it_with_itself": 2, "bond_lengths_ang": {"W": "2.73 to 3.22", "species C": [2.25, 2.63]}, "height_over_the_clean_face's_outermost_heavy_atom_ang": 0.1, "binding_energy_eV": {"r²SCAN": 31.16, "RPBE": 31.17, "PBEsol": 31.17}, "shifts": [{"from": "the substrate's own line", "eV": {"r²SCAN": -0.23, "RPBE": -0.22, "PBEsol": -0.22}, "initial-state_part_in_r²SCAN_eV": -0.1, "final-state_part_in_r²SCAN_eV": -0.13}], "in_r²SCAN": {"bader_charge_without_and_with_the_hole_e": [0.24, -0.35], "range_of_the_like_atoms'_initial-state_shifts_from_this_one_eV": [0.0, 0.07], "correction_for_the_hole's_images_already_included_eV": 0.0}}, {"line": "W 4f7/2", "atom": "W12", "which_is": "surface W bonded to H and 10 W, and to C of the species", "atoms_like_it_with_itself": 1, "bond_lengths_ang": {"H": [2.23], "W": "2.67 to 3.18", "species C": [2.36]}, "height_over_the_clean_face's_outermost_heavy_atom_ang": 0.0, "binding_energy_eV": {"r²SCAN": 31.17, "RPBE": 31.18, "PBEsol": 31.18}, "shifts": [{"from": "the substrate's own line", "eV": {"r²SCAN": -0.22, "RPBE": -0.21, "PBEsol": -0.21}, "initial-state_part_in_r²SCAN_eV": -0.09, "final-state_part_in_r²SCAN_eV": -0.13}], "in_r²SCAN": {"bader_charge_without_and_with_the_hole_e": [0.15, -0.44], "correction_for_the_hole's_images_already_included_eV": 0.0}}], "agreement_of_the_functionals": {"shifts_whose_sign_they_agree_on": 11, "shifts_whose_sign_they_disagree_on": 0, "other_shifts_within_0.1_eV_of_zero_in_one_or_more": 1, "their_mean_span": "0.12 eV, or 15% of the shifts' mean size"}, "clean_face's_top_atoms'_binding_energies_in_r²SCAN_eV": ["W bonded to 10 W, 0.0 Å deep: 31.16", "W bonded to 14 W, 2.2 Å deep: 31.40"], "structure": {"about": "In Å, with z along the outward normal. The atoms with lines are numbered, and the rest of the species and the slab's nearest atoms follow.", "cell_ang": [[10.951, 0.0, 0.0], [-3.65, 10.325, 0.0], [0.0, 0.0, 22.0]], "atoms": ["Pt1 0.00 0.00 0.00", "C2 2.51 2.23 -0.33", "C3 0.40 3.25 0.06", "C4 1.43 4.28 0.09", "C5 1.09 1.91 0.20", "C6 -1.06 -1.76 0.39", "C7 -1.17 0.71 1.64", "C8 1.25 5.63 0.73", "W9 0.89 1.32 -2.05", "W10 -1.00 -1.36 -2.03", "W11 -0.05 3.90 -2.06", "W12 3.66 1.27 -2.16", "C 2.74 3.66 0.03", "H 3.56 3.98 0.65", "H 1.64 5.59 1.76", "H 0.20 5.93 0.77", "H 1.82 6.44 0.25", "H -0.52 3.41 0.61", "H 1.24 1.68 1.26", "H 3.31 1.55 0.03", "H -2.00 -1.55 0.92", "H -0.44 -2.42 0.99", "H -1.40 -2.49 -0.44", "H -2.19 0.86 1.28", "H -0.77 1.66 2.01", "H -1.16 -0.02 2.44", "C 1.42 -0.78 1.39", "H 1.01 -0.73 2.41", "H 1.63 -1.81 1.12", "H 2.34 -0.20 1.34", "W 2.73 3.88 -2.09", "W 1.77 6.48 -2.17", "W -0.03 -3.93 -2.18", "W -2.79 -3.90 -2.23", "W 4.52 2.58 -4.32", "W 2.68 0.00 -4.31", "W 4.49 -1.28 -2.17", "W 6.35 1.28 -2.16", "W -0.97 6.46 -2.18", "W -3.73 -1.31 -2.17", "W -2.77 3.82 -2.16", "W 1.77 -1.29 -2.12", "W -1.87 1.25 -2.13", "W -0.94 2.56 -4.30", "W 1.79 2.58 -4.34", "W 0.89 5.16 -4.32", "W -1.87 -2.60 -4.33", "W -0.04 -0.01 -4.31", "W 5.44 -0.01 -4.33", "W -1.85 5.14 -4.32", "W 5.47 3.85 -2.17", "W -2.76 -0.02 -4.30", "W 0.86 -2.58 -4.30"]}, "run_times": ["the ground state of a slab in VASP, in PBEsol and then RPBE and then r²SCAN (90 atoms): 4,936 s on 16 vCPUs (AMD EPYC).", "a core hole of a slab in VASP, in PBEsol and then RPBE and then r²SCAN, 12 runs (90 atoms): 4,655 to 13,574 s each on 16 vCPUs (AMD EPYC, Intel Xeon)."]}